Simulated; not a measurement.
{"formula": "Ca2In2O5", "space_group": "Ima2", "property": "effective masses", "method": {"name": "r²SCAN without spin–orbit coupling or phonons, as the bare bands' conductivity masses, averaged over each edge's carriers at 300 K", "program": "The DFT code and BoltzTraP2 26.3.1", "known_error": "In our tests against HSE06 with spin–orbit coupling, r²SCAN's mean masses were 8% off for the electrons of 12 semiconductors and 13% off for the holes of nine, which were mostly too light."}, "notes": ["A carrier's mass is the harmonic mean over directions.", "The distance to the next band is the least at one k-point, among the states within 0.1 eV of the edge.", "Values are capped at 50 mₑ. A heavier mass is only rough, and the interpolation's noise can make it far too light.", "The remaining notes are on the crystal's structure and ground state.", "The gap of an oxide of Zn, Cd, In or tetravalent Sn in r²SCAN is often half the real one."], "caution": "The crystal's structure or ground state is in some doubt; see the notes after the results.", "structure": {"cell": {"a": 15.038, "b": 5.889, "c": 5.76}, "sites": [["Ca", "8c", 0.1103, 0.0164, 0], ["In", "4a", 0, 0, 0.4731], ["In", "4b", 0.25, 0.547, 0.0196], ["O", "4b", 0.25, 0.619, 0.38], ["O", "8c", 0.0335, 0.7392, 0.2292], ["O", "8c", 0.1395, 0.1138, 0.4017]], "relaxed_in": "r²SCAN", "starting_structure": "a guess, made by putting other elements into another crystal's structure, and relaxing or resizing it with learned potentials"}, "values": {"electron_mass_mₑ": 0.37, "electron_masses_by_direction_mₑ": {"along a": 0.35, "along c": 0.35, "along b": 0.4}, "electron_density_of_states_mass_mₑ": 0.36, "effective_density_of_conduction_states_at_300_K_per_cm3": 5.4e+18, "conduction_bottom_at": "Γ", "distance_to_the_next_conduction_band_eV": 2.95, "hole_mass_mₑ": 0.89, "hole_masses_by_direction_mₑ": {"along c": 0.42, "along b": 1.0, "along a": "over 50"}, "hole_density_of_states_mass_mₑ": 2.3, "effective_density_of_valence_states_at_300_K_per_cm3": 8.9e+19, "valence_top_at": "Γ", "distance_to_the_next_valence_band_eV": 0.74}, "ground_state": {"method": "r²SCAN", "program": "dft", "energy_above_hull_meV_per_atom": 101, "magnetic_order": "none"}, "notes_on_the_results": {"notes": ["Holes, whose edge lies at Γ: 0.42 mₑ along c, 1.01 along b and 5000 along a, with a harmonic mean of 0.89. Their density-of-states mass, with all bands and valleys, is 2.33 mₑ. At the edge's own wavevector, the next band lies 0.90 eV lower. Among the states within 0.1 eV of the edge, that vertical distance falls to about 0.74 eV.", "The remaining notes are on the crystal's structure and ground state.", "Another structure of this formula, one from the Materials Project in space group Pnma, lies 31 meV per atom below the crystal."]}, "run_times": {"this_property": ["r²SCAN single point with band energies, 2 runs (18 atoms, 32 k-points): 30 s (bands at 1 k-point) and 54 s (bands at 40 k-points) on 4 vCPUs (Intel Xeon).", "r²SCAN single point with band energies, 5 runs (18 atoms, 32 k-points): from 28 s (bands at 100 k-points) to 97 s (bands at 320 k-points) on 16 vCPUs (AMD EPYC), summing to 5.5 min.", "BoltzTraP2, band interpolation and Boltzmann transport (18 atoms, 2 bands, 600 irreducible k-points): 13 s on 4 vCPUs (AMD EPYC).", "Together these used 94 vCPU-minutes."]}}